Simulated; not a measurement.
{"formula": "Si3N4", "space_group": "P31c", "property": "a dopant's or impurity's charge states, levels and formation energy", "of": {"defect": "interstitial O"}, "series": ["Guests between the atoms in Si3N4 (P31c)", "O between the atoms in different crystals"], "results": {"r²SCAN": {"method": {"name": "r²SCAN supercell at one k-point, searched from several starting structures in PBEsol, with more supplied afterwards, corrected for its size, and set against HSE06's band edges, with the energies of the states that are stable or nearly so from a larger supercell of 168 atoms", "program": "VASP 6.6.1 for the supercells and the alignment of the band edges, and our DFT code for the host's permittivities, gap in HSE06 and competing phases, with our own scripts for the search, the relaxations and the size correction", "known_error": "As it's run here, against 10 measured levels of interstitials (all in Si or Ge), this method was 0.08 eV off on average, or 7% of the gap (18% at worst), where guessing mid-gap is 27% off. Any that it didn't find in the gap (2) count as at its edge. That passed our mark. The tests of the method as it's run here weren't blind: the calculation, and our rules for which values count, were refined after results on those cases had been seen, though nothing was fitted to them. Formation energies were checked only for 8 interstitial 3d metals in Si, and were 0.43 eV (16%) from measured ones on average, and mostly too low.", "formation_energies": "They are VASP's, all raised by 0.03 eV, which is our DFT code's difference from it on single points at a charge of −2, each with its own elements. That is because VASP's PAW files here are lighter."}, "values": {"host_band_gap_in_HSE06_eV": 6.13, "stable_charges": [2, 0, -2], "further_charges_may_be_stable": true, "transition_levels": [{"charges": "+2/0", "above_valence_band_eV": 1.16, "below_conduction_band_eV": 4.97}, {"charges": "0/-2", "above_valence_band_eV": 2.65, "below_conduction_band_eV": 3.48}], "formation_energy_with_fermi_level_at_valence_band_top_eV": {"+2": 3.15, "+1": 4.44, "0": 5.47, "-1": 8.17, "-2": 10.77}, "formation_energy_with_fermi_level_in_mid_gap_eV": 4.64, "growth_for_these_energies": {"favours_the_defect": "most", "chemical_potentials_from_elements_at_0_K_eV": {"O": -3.87}, "in_equilibrium_with": ["N₂ gas at 1000 K and 1 bar", "solid Si₂ON₂ from the Materials Project"]}, "unpaired_electrons": {"+2": 2, "0": 0, "-2": 0}, "capture_of_a_carrier": {"charge_before": 0, "captures": "electron", "zero_phonon_line_eV": 3.43, "relaxation_energy_eV": null, "mean_phonon_energy_meV": null, "huang_rhys_factor": null, "classical_barrier_to_nonradiative_capture_eV": null, "emission_peak_if_radiative_eV": null, "emission_width_at_300_K_eV": null}}, "bader_charges": {"method": "Bader's partition of r²SCAN's density in our DFT code, on VASP's structures and spins, in units of e. They are usually much smaller than formal charges.", "by_the_cell's_charge": {"+3": {"guest": -1.72, "nearest_neighbours": [{"element": "Si", "count": 3, "mean_charge": 3.23, "in_the_perfect_crystal": 3.21}]}, "+2": {"guest": -1.72, "nearest_neighbours": [{"element": "Si", "count": 3, "mean_charge": 3.23, "in_the_perfect_crystal": 3.21}]}, "0": {"guest": -0.73, "nearest_neighbours": [{"element": "N", "count": 1, "mean_charge": -1.7, "in_the_perfect_crystal": -2.41}]}, "−2": {"guest": -1.65, "nearest_neighbours": [{"element": "Si", "count": 2, "mean_charge": 3.22, "in_the_perfect_crystal": 3.21}]}}}, "second_code": {"method": "Our DFT code repeated the stable states in r²SCAN as single points on VASP's structures and spins, with its own PAW files and its own energies of the elements. It then searched each for a lower electronic state, with the spin free and the atoms held. The structures, the band edges, any change in a larger supercell and any hydrogen-like estimate are taken from the first calculation, so those aren't checked.", "levels_above_valence_band": {"(+2/0)": {"VASP_eV": 1.16, "dft_eV": 1.17, "difference_as_percent_of_the_gap": 0.2}, "(0/−2)": {"VASP_eV": 2.65, "dft_eV": 2.63, "difference_as_percent_of_the_gap": -0.3}}, "formation_energy_from_the_elements_in_mid_gap": {"VASP_eV": 0.73, "dft_eV": 0.77, "difference_as_percent": 4.1}, "search_by_charge": {"+3": "It found no state more than 0.05 eV lower.", "+2": "It found no state more than 0.05 eV lower.", "0": "It found no state more than 0.05 eV lower.", "−2": "It found no state more than 0.05 eV lower."}}, "g0w0": {"method": "Our DFT code ran G₀W₀ from r²SCAN, without spin–orbit coupling, on the host's own cell, with a k-mesh of 3×2×2, and on the defect's closed shells, with the supercell's 84 sites and one k-point. A closed shell's quasiparticle gives the level with the atoms held, and our own code corrects that for the cell's size, taking its charge as a point. VASP's energy of the relaxation that follows is added where an electron leaves, and subtracted where one arrives. A level that takes several electrons at once is the mean of its steps. These levels weren't converged in the cell's size or checked against measurements, and a d or f level can depend strongly on the functional from which G₀W₀ starts.", "host's_gap_eV": 6.94, "levels": {"(0/−2)": {"r²SCAN's_level_as_percent_of_HSE06's_gap": 43, "G₀W₀'s_level_above_its_valence_band_eV": 2.97, "as_percent_of_its_gap": 43, "steps": [{"from_charge": 0, "to_charge": -1, "G₀W₀'s_level_with_the_atoms_held_eV": 7.09, "r²SCAN's_relaxation_energy_eV": 3.78, "change_in_a_larger_supercell_eV": -0.01, "doubt": "With the atoms held in the first supercell, the carrier may be mixed with its band, so this relaxation energy isn't settled, and the level is less sure."}, {"from_charge": -2, "to_charge": -1, "G₀W₀'s_level_with_the_atoms_held_eV": 1.42, "r²SCAN's_relaxation_energy_eV": 1.16, "change_in_a_larger_supercell_eV": 0.07}]}}}}, "HSE06": {"method": {"name": "HSE06 supercell at one k-point, with the atoms relaxed from where r²SCAN left them after a search in PBEsol, and also from where the other hybrid did, and from the structures that were supplied afterwards, and corrected for its size, with r²SCAN's changes of energy in a larger supercell of 168 atoms", "program": "Our DFT code, after the semilocal runs in VASP 6.6.1, with our own scripts for the search, the relaxations and the size correction", "known_error": "As it's run here, against 9 measured levels of interstitials (all in Si or Ge), this method was 0.13 eV off on average, or 12% of the gap (28% at worst), where guessing mid-gap is 26% off. Any that it didn't find in the gap (2) count as at its edge. That missed our pass mark, since it lacked over a fifth of the levels. It gave no value for 1 more. The tests of the method as it's run here weren't blind: the calculation, and our rules for which values count, were refined after results on those cases had been seen, though nothing was fitted to them."}, "values": {"host_band_gap_eV": 6.13, "stable_charges": null, "transition_levels": [{"charges": "+4/+2", "above_valence_band_eV": null, "below_conduction_band_eV": null}, {"charges": "+2/0", "above_valence_band_eV": 1.04, "below_conduction_band_eV": 5.09}, {"charges": "0/-2", "above_valence_band_eV": 2.57, "below_conduction_band_eV": 3.56}]}}, "DD-RSH-CAM": {"method": {"name": "DD-RSH-CAM supercell at one k-point, with the atoms relaxed from where r²SCAN left them after a search in PBEsol, and also from where the other hybrid did, and from the structures that were supplied afterwards, and corrected for its size, with r²SCAN's changes of energy in a larger supercell of 168 atoms", "program": "Our DFT code, after the semilocal runs in VASP 6.6.1, with our own scripts for the search, the relaxations and the size correction", "known_error": "As it's run here, against 9 measured levels of interstitials (all in Si or Ge), this method was 0.23 eV off on average, or 20% of the gap (54% at worst), and mostly too high, where guessing mid-gap is 26% off. Any that it didn't find in the gap (2) count as at its edge. That missed our pass mark, since it lacked over a fifth of the levels. It gave no value for 1 more. The tests of the method as it's run here weren't blind: the calculation, and our rules for which values count, were refined after results on those cases had been seen, though nothing was fitted to them."}, "values": {"host_band_gap_eV": 7.26, "stable_charges": null, "transition_levels": [{"charges": "+4/+2", "above_valence_band_eV": null, "below_conduction_band_eV": null}, {"charges": "+2/0", "above_valence_band_eV": 1.84, "below_conduction_band_eV": 5.42}, {"charges": "0/-2", "above_valence_band_eV": 3.27, "below_conduction_band_eV": 3.99}]}}}, "agreement": "This defect has no settled list of stable charges in HSE06 or DD-RSH-CAM, so the functionals aren't compared on those, or on whether it has donor or acceptor levels. Of the levels that can be compared, (+2/0) differs most: r²SCAN, HSE06 and DD-RSH-CAM put it 19%, 17% and 25% of the way up their gaps, and differ by 8% of the gap. Levels that aren't settled in HSE06 and DD-RSH-CAM are left out of this comparison, and may differ more. These results aren't independent: they share the structures that were supplied, the hybrids otherwise start from r²SCAN's structures and spins, or from each other's, and try no other charge, and r²SCAN takes HSE06's band edges.", "formation_energy_from_the_elements_in_mid_gap": {"about": "The guest comes from its element at 0 K, and any atom that it replaces returns to its own, so no compound limits their chemical potentials. The Fermi level is in the middle of HSE06's gap, and each method has its own lowest charge there. The elements have r²SCAN's structures and magnetic orders in each method, but for weak moments and moves worth under 0.05 eV, and any change that r²SCAN found in a larger supercell is added in each. Unless it's noted otherwise, the r²SCAN and rev-vdW-DF2 values are VASP's, shifted by our DFT code's difference from it on single points in r²SCAN. The HSE06 value comes from the same code and supercells as its levels, with no dispersion forces. The rev-vdW-DF2 value comes from single points in VASP on r²SCAN's structures and spins, at each charge within 0.5 eV of the lowest in r²SCAN. HSE06's and rev-vdW-DF2's formation energies haven't been checked against measurements.", "r²SCAN": {"program": "VASP, shifted towards our DFT code", "charge": -2, "energy_eV": 0.77}, "HSE06": {"no_value": "It isn't settled in this method."}, "rev-vdW-DF2": {"program": "VASP, shifted towards our DFT code", "charge": -2, "energy_eV": 0.24}, "agreement": {"on_the_sign": "they agree", "spread_eV": 0.53, "spread_as_percent_of_the_mean_size": 105}}, "explaining_quantities": {"about": "These are for the first supercell, and the charges that came out stable, except those whose energy is only an estimate. Each functional relaxes from the last one's structure, and stops once it's predicted to gain under 8 meV more (16 in r²SCAN, after its first step), so distances may be a few hundredths of an Å off its own minimum, or still the last one's. One k-point can split bonds that should be equal, by as much as 6% for a soft centre in a narrow gap, and so a splitting of that size doesn't show a real distortion. A guest's move off its site may be false too. Orbitals are Kohn–Sham ones at the supercell's one k-point, which misses the band edges, and count from that functional's own valence-band top with no correction for the cell's charge, so they aren't transition levels. The nearest atoms needn't all be bonded.", "host_band_edges_on_r²SCAN's_structure_with_the_mean_potentials_aligned": {"r²SCAN": {"valence_band_top_eV": 0.0, "conduction_band_bottom_eV": 5.33}, "HSE06": {"valence_band_top_eV": -0.71, "conduction_band_bottom_eV": 5.42}}, "host_static_permittivity_in_r²SCAN_principal_values": [7.6, 7.8, 7.8], "r²SCAN": {"moments_and_shares": "within VASP's atomic spheres", "by_charge": {"+3": {"is_settled": false, "nearest_atoms_Å": {"Si": [1.78, 1.81, 1.82], "N": [2.72]}, "largest_move_of_a_host_atom_Å": 3.1, "the_cell's_moment_μB": 1, "moment_on_the_guest_μB": 0.0, "highest_filled_orbital": {"eV": -0.08, "percent_on_the_guest": 0}, "lowest_empty_orbital": {"eV": 1.71, "percent_on_the_guest": 0}}, "+2": {"no_atom_moved_in_this_functional": true, "nearest_atoms_Å": {"Si": [1.78, 1.8, 1.81], "N": [2.65]}, "largest_move_of_a_host_atom_Å": 2.75, "the_cell's_moment_μB": 2, "moment_on_the_guest_μB": 0.01, "highest_filled_orbital": {"eV": -0.15, "percent_on_the_guest": 0}, "lowest_empty_orbital": {"eV": 2.29, "percent_on_the_guest": 2}}, "0": {"no_atom_moved_in_this_functional": true, "nearest_atoms_Å": {"N": [1.47], "Si": [2.56, 2.57, 2.58]}, "largest_move_of_a_host_atom_Å": 0.08, "the_cell's_moment_μB": 0, "highest_filled_orbital": {"eV": 0.71, "percent_on_the_guest": 75}, "lowest_empty_orbital": {"eV": 5.39, "percent_on_the_guest": 32}}, "-2": {"nearest_atoms_Å": {"Si": [1.73, 1.75], "N": [2.23, 2.4]}, "largest_move_of_a_host_atom_Å": 0.7, "the_cell's_moment_μB": 0, "highest_filled_orbital": {"eV": 0.62, "percent_on_the_guest": 49}, "lowest_empty_orbital": {"eV": 5.46, "percent_on_the_guest": 2}}}}, "HSE06": {"moments_and_shares": "Hirshfeld's and Voronoi's, in our DFT code", "by_charge": {"+4": {"is_settled": false, "nearest_atoms_Å": {"Si": [1.77, 1.82, 1.83], "N": [2.72]}, "largest_move_of_a_host_atom_Å": 3.03, "the_cell's_moment_μB": 0, "highest_filled_orbital": {"eV": -0.09, "percent_on_the_guest": 0}, "lowest_empty_orbital": {"eV": 3.54, "percent_on_the_guest": 1}}, "+2": {"is_settled": false, "nearest_atoms_Å": {"Si": [1.78, 1.8, 1.81], "N": [2.64]}, "largest_move_of_a_host_atom_Å": 2.75, "the_cell's_moment_μB": 2, "moment_on_the_guest_μB": 0.01, "highest_filled_orbital": {"eV": -0.15, "percent_on_the_guest": 0}, "lowest_empty_orbital": {"eV": 3.31, "percent_on_the_guest": 2}}, "0": {"is_settled": false, "nearest_atoms_Å": {"N": [1.46], "Si": [2.54, 2.55, 2.55]}, "largest_move_of_a_host_atom_Å": 0.08, "the_cell's_moment_μB": 0, "highest_filled_orbital": {"eV": 0.53, "percent_on_the_guest": 64}, "lowest_empty_orbital": {"eV": 6.32, "percent_on_the_guest": 4}}, "-2": {"is_settled": false, "nearest_atoms_Å": {"Si": [1.72, 1.74], "N": [2.22, 2.39]}, "largest_move_of_a_host_atom_Å": 0.71, "the_cell's_moment_μB": 0, "highest_filled_orbital": {"eV": 0.51, "percent_on_the_guest": 39}, "lowest_empty_orbital": {"eV": 6.26, "percent_on_the_guest": 1}}}}, "DD-RSH-CAM": {"moments_and_shares": "Hirshfeld's and Voronoi's, in our DFT code", "by_charge": {"+4": {"is_settled": false, "nearest_atoms_Å": {"Si": [1.76, 1.82, 1.83], "N": [2.72]}, "largest_move_of_a_host_atom_Å": 3.03, "the_cell's_moment_μB": 0, "highest_filled_orbital": {"eV": -0.09, "percent_on_the_guest": 0}, "lowest_empty_orbital": {"eV": 4.86, "percent_on_the_guest": 1}}, "+2": {"is_settled": false, "nearest_atoms_Å": {"Si": [1.77, 1.79, 1.8], "N": [2.63]}, "largest_move_of_a_host_atom_Å": 2.77, "the_cell's_moment_μB": 2, "moment_on_the_guest_μB": 0.01, "highest_filled_orbital": {"eV": -0.16, "percent_on_the_guest": 0}, "lowest_empty_orbital": {"eV": 4.83, "percent_on_the_guest": 3}}, "0": {"is_settled": false, "nearest_atoms_Å": {"N": [1.44], "Si": [2.51, 2.51, 2.51]}, "largest_move_of_a_host_atom_Å": 0.07, "the_cell's_moment_μB": 0, "highest_filled_orbital": {"eV": 0.28, "percent_on_the_guest": 58}, "lowest_empty_orbital": {"eV": 7.47, "percent_on_the_guest": 1}}, "-2": {"is_settled": false, "nearest_atoms_Å": {"Si": [1.69, 1.71], "N": [2.21, 2.37]}, "largest_move_of_a_host_atom_Å": 0.71, "the_cell's_moment_μB": 0, "highest_filled_orbital": {"eV": 0.37, "percent_on_the_guest": 30}, "lowest_empty_orbital": {"eV": 7.39, "percent_on_the_guest": 1}}}}}, "structure": {"host": {"relaxed_in": "r²SCAN", "relaxed_by": "our DFT code", "cell": {"a": 7.753, "c": 5.62}, "sites": [["Si", "6c", 0.082, 0.5124, 0], ["Si", "6c", 0.0863, 0.8328, 0.2922], ["N", "2a", 0, 0, 0.2929], ["N", "2b", "1/3", "2/3", 0.9444], ["N", "6c", 0.0034, 0.6852, 0.0387], ["N", "6c", 0.0456, 0.3902, 0.2727]], "starting_structure": "a calculated one from the Materials Project"}, "defect_in_r²SCAN": {"supercell_vectors_Å": [[3.876, -6.714, 5.62], [-7.753, 0.0, 5.62], [-3.876, -6.714, -5.62]], "the_16_nearest_atoms_from_the_guest_by_charge_Å": {"+3, not settled": [["Si", 0.84, 0.89, 1.29], ["Si", -1.59, -0.87, 0.1], ["Si", 0.85, -0.28, -1.59], ["N", -1.55, -1.8, -1.32], ["N", 2.45, 0.27, -1.28], ["N", -2.83, 0.3, 0.11], ["N", 0.01, 0.61, -2.78], ["N", 1.05, -1.96, -1.79], ["N", -0.01, 0.64, 2.78], ["N", -1.62, -1.85, 1.49], ["N", 2.45, 0.3, 1.5], ["N", 1.03, 2.54, 0.92], ["N", 1.08, -1.88, 2.26], ["Si", -2.52, 2.0, 0.11], ["N", -1.65, 2.44, -1.33], ["N", -1.61, 2.42, 1.48]], "+2": [["Si", 0.84, -0.66, -1.42], ["Si", 0.85, 0.56, 1.49], ["Si", -1.72, 0.53, -0.23], ["N", -1.41, 2.18, -0.52], ["N", 0.74, 2.25, 1.33], ["N", -0.02, -0.06, -2.77], ["N", 2.44, -0.06, -1.34], ["N", -2.44, 0.26, 1.33], ["N", -1.42, -2.28, 0.77], ["N", -0.01, -0.11, 2.8], ["N", 2.43, -0.06, 1.43], ["Si", 0.15, 2.86, -0.21], ["N", 0.74, -2.37, -1.46], ["N", -2.46, -0.37, -1.47], ["Si", -1.67, -0.5, 2.65], ["N", 1.29, 2.56, -1.47]], "0": [["N", -0.01, 0.0, 1.47], ["Si", 1.62, 0.68, 1.87], ["Si", -0.23, -1.75, 1.87], ["Si", -1.41, 1.07, 1.87], ["N", 2.73, 0.39, 0.59], ["N", -1.04, -2.56, 0.59], ["N", -1.71, 2.18, 0.59], ["N", 1.45, -2.32, -0.76], ["N", 1.27, 2.43, -0.76], ["N", -2.75, -0.1, -0.76], ["Si", 2.48, 1.19, -0.94], ["Si", -0.22, -2.75, -0.95], ["Si", -2.29, 1.56, -0.94], ["N", 2.19, 0.07, -2.23], ["N", -1.05, -1.94, -2.23], ["N", -1.17, 1.87, -2.23]], "-2": [["Si", -0.69, -1.56, 0.26], ["Si", 1.49, -0.56, -0.71], ["N", 1.14, -1.86, 0.47], ["N", -1.81, -1.12, -1.1], ["N", 1.86, 1.18, -1.04], ["Si", -0.8, -0.69, -2.45], ["N", 0.85, -1.2, -2.26], ["N", -1.57, -1.48, 1.82], ["N", -0.52, 1.0, -2.72], ["Si", 2.0, 2.26, 0.28], ["N", -0.55, 1.04, 2.83], ["N", 2.17, 1.42, 1.82], ["Si", 1.06, 1.68, -2.48], ["Si", -0.77, -0.65, 3.1], ["Si", -3.16, -0.13, -0.89], ["Si", 1.77, -1.91, 2.03]]}}}, "notes": {"on all the methods": ["Charges from +4 to −2 were calculated, in a supercell of 84 atoms whose images lie 9.6 Å apart. There, at one mean-value k-point, away from Γ, VASP relaxed 86 defect structures with PBEsol, and then, with r²SCAN, the best at each charge that the defect held. A relaxation stops, often at its first step in the second functional, once it is predicted to gain under 4 meV more in the first or 8 meV in the second (16 after its first step), and that gain is counted. One that runs out of steps may have up to 50 meV left. The size correction (after Kumagai and Oba) uses a static permittivity of 7.6 to 7.8 by axis. Of the structures in PBEsol, 48 began from random places, at charges of +1, 0, −1 and −2. Where PBEsol left other forms near the best there, the lowest few were relaxed in r²SCAN too. Last, six in PBEsol began from the best structure of a nearby charge. That stage, with its finds carried to nearby charges, lowered the first supercell's own state by 0.13 eV at −1. Since the first supercell's size can decide between close structures, one more of them, at a charge of 0, was relaxed in r²SCAN in a larger one too. No clearly lower state came of that. After all that, three more structures were supplied, since other runs of ours suggested a lower state or a further stable charge. At +4, +3 and +2 there were three that we had reached by relaxations, at this charge or others, from a starting structure with the guest in a host atom's place and that atom beside it. Each was relaxed in r²SCAN in the first supercell and, if it was sound there, in the larger one, which decides. That lowered r²SCAN's own state by 2.92 eV at +2. At +4 and +3 it gave the only state that the defect holds by itself in r²SCAN. This study's search in PBEsol hadn't reached +4 and +3. Each form that we had reached so was also tried in PBEsol at any nearby charge where it seemed promising, and only the best were supplied.", "But for what was supplied, only its likeliest places and some random ones were calculated, so a lower one may have been missed.", "A guest that takes a host atom's site, and leaves that atom between the others, can count as this defect too, but the search often misses such forms. The values aren't compared with those of the two as separate defects, which may cost less.", "Only the nearest neighbours are listed, so longer bonds may be left out.", "Every value leaves out spin–orbit coupling, which in r²SCAN hardly changes the host's gap.", "The host was relaxed with its symmetry kept. On a coarser k-mesh that both codes took, VASP's gap with the supercell's PAW files differs from our DFT code's in HSE06 by +0.006 eV (+0.1%), and in DD-RSH-CAM by +0.043 eV (+0.6%). The conduction-band bottom is set by our DFT code's gap, so depths below it from VASP's cells would change by as much against VASP's own.", "DD-RSH-CAM's share of exact exchange comes from the electronic permittivity in r²SCAN, and wasn't made self-consistent. Fitted to the screening in the random-phase approximation on r²SCAN's bands, its inverse range is 1.46 Å⁻¹.", "The search can still miss a lower structure. In 91 settled defects of a random sample, twelve further random starting structures at each charge that they held lowered the least energy at some Fermi level by over 0.1 eV in 11, in r²SCAN's first supercell. The median of those falls was 0.4 eV (17% of the gap), and the largest 1.9 eV. Counting unstable charges too, 27 of 424 states fell by over 0.1 eV. This record's values include no such further random structures.", "At a charge of −1, the stage with random starts replaced the search's earlier state, for a gain of under 0.5 eV. That earlier state didn't go on to any larger supercell or hybrid, where it could be the lower. ", "To scale any error here, 0.1 eV is 1.6% of this crystal's gap in HSE06. The tests and other runs of ours that the methods' notes cite mostly used earlier builds of the programs."], "on r²SCAN": ["Aligned by the mean electrostatic potential, HSE06's valence-band top lies 0.71 eV below r²SCAN's, and its conduction-band bottom 0.09 eV above r²SCAN's, whose gap is 5.33 eV with the supercell's settings. Unless it is said below, a deep level stays put while those edges move, so its depth changes by that edge's shift.", "With r²SCAN, VASP also relaxed the states that are stable or nearly so in a larger supercell, of 168 atoms whose images lie 13.4 Å apart, and corrected them likewise. That changed their energies by +0.15 eV at +4, +0.10 eV at +3, +0.06 eV at +2, +0.01 eV at +1, 0.00 eV at 0, 0.00 eV at −1 and +0.07 eV at −2. The results include those changes, while the structures and the relaxation that follows a capture are the first cell's. Any other charge takes the change of the nearest one that was repeated. Counting from the valence-band top, the first cell alone gave (+3/+2) at 0.08 eV; (+2/0) at 1.18 eV; (0/−2) at 2.62 eV. Not all of that is settled.", "The level (+2/0) takes more than one electron at once (negative U), and there the charge +1 lies 0.13 eV higher. The level (0/−2) takes more than one electron at once, but there the charge −1 lies 0.05 eV higher, so near that a negative U isn't shown.", "At a charge of −2, it has 2 Si at 1.74 Å, and one N atom has moved 0.7 Å away from it. At a charge of 0, it has 1 N at 1.47 Å. At a charge of +2, with two unpaired electrons and 81% of the atoms' spin on one N, it has 3 Si at 1.78 to 1.81 Å, and one N atom has moved 2.8 Å away from it, and two N have formed a bond of 1.38 Å. At a charge of +3, with one unpaired electron and 77% of the atoms' spin on one N, it has 3 Si at 1.78 to 1.82 Å, and one N atom has moved 3.1 Å away from it, and two N have formed a bond of 1.21 Å.", "From its element at 0 K, whatever else that would form, it costs 3.87 eV less.", "At a charge of 0 the defect can capture an electron from the conduction-band bottom, which frees 3.43 eV. The atoms then rearrange, by 7.2 amu^½ Å in mass-weighted distance. An atom moves by 1.5 Å or more, even to the nearest copy of the final structure. Any error in HSE06's gap passes into these energies. This capture is at the level (0/−1), 2.71 eV above the valence-band top and 3.43 eV below the conduction-band bottom. That isn't among the levels above, since the state at a charge of −1 misses being stable by 0.05 eV where it comes nearest. In that state, with one unpaired electron and 90% of the atoms' spin on one O and one N, it has 1 Si at 1.72 Å and 1 N at 2.07 Å. With the atoms held, the captured electron's level lies near its band as the supercell's own run has that, which needn't be at the edge from which these energies count. So it may be mixed with that band's states, which would weaken the forces, and the relaxation energy, the phonons' energy, the Huang–Rhys factor, the barrier and any emission aren't settled. One pair of parabolas doesn't describe so long a move, so the phonons' energy, the Huang–Rhys factor and the barrier can't be trusted. The electron is taken from its band's edge, though by this method it first traps itself in this crystal, by 0.35 eV, which would lower the zero-phonon line by as much. In our tests of an earlier version of this method in GaN, emission peaks were 0.15 to 0.9 eV too low, or 4 to 26% of its gap.", "At a charge of +3, but for the move of the valence-band top to HSE06's, holes are bound hardly more deeply than in the perfect crystal, if at all, and may lie on the host. So that charge isn't counted. Whether a charge more positive than +2 is stable isn't known, since that turns on an energy that this method can't give.", "These numbers aren't settled, and are only for information. With the Fermi level at the valence-band top, the formation energy came out at 3.18 eV at a charge of +4 and 3.12 eV at +3. Counted from the valence-band top, the runs put the level (+3/+2) at 0.03 eV.", "N₂ and O₂ are taken as no richer than at 1000 K and 1 bar, and all else is at 0 K. With the Fermi level less than 0.75 eV below the conduction-band bottom its energy is below zero, so it would form until it had pushed the Fermi level back.", "HSE06 often makes so wide a gap too narrow, by a few tenths of an eV or, in the widest, by over 2 eV, so levels may lie further from one edge or both than is given, and one just inside the true gap may be missed. The edges' error also passes into the formation energies of charged states, and of those with a shallow or localised carrier.", "The search was cut short on the side of more positive charges, so one that isn't counted may be stable near the valence band.", "The chemical potentials rest on energies at 0 K in r²SCAN, by our DFT code, of the elements, the host and any competing phases, each relaxed within its symmetry and searched for lower magnetic states in small cells. Those phases were picked from lists of known and predicted crystals by earlier calculations and learned potentials' estimates, so one may have been missed. Unmeasured cells that seem to be only the host with a little of the guest weren't counted.", "At a charge of +3 and +2 it has in effect taken one N's site in the first supercell, so the atom without a site is the host's."], "on HSE06": ["Our DFT code then relaxed the perfect cell and nine of the defect's structures in HSE06, on the same lattice. The perfect cell's atoms moved by up to 0.01 Å, which gained 0.01 eV, and the defect's structures were given the same moves beforehand. The valence-band top and the gap of 6.13 eV are HSE06's by our DFT code for the crystal's own cell, whose atoms were relaxed likewise, but on a k-mesh and with its symmetry kept. That hardly changed the gap.", "The study in r²SCAN has these doubts. At a charge of +3, but for the move of the valence-band top to HSE06's, holes are bound hardly more deeply than in the perfect crystal, if at all, and may lie on the host. So that charge isn't counted. Whether a charge more positive than +2 is stable isn't known, since that turns on an energy that this method can't give. The hybrid started only from what was supplied, and from that study's structures and what those became in the other hybrid, so a level beside a charge of +3 isn't settled here either.", "At each structure's end our DFT code searched for a lower electronic state, with the net spin free. The atoms were held in that search, so it can miss a state that is lower only once they have moved. For the states that count it found none more than 0.03 eV lower.", "At a charge of −1 the defect was also relaxed from the structure and spin that it has in DD-RSH-CAM, which gave no clearly lower state that it holds tightly. Last, this hybrid relaxed the defect straight from each supplied structure. At +4, +3 and +2 that gave the state that counts, whose gain on relaxing is from there.", "With r²SCAN, VASP also relaxed the states that are stable or nearly so in a larger supercell, of 168 atoms whose images lie 13.4 Å apart, and corrected them likewise. That changed their energies by +0.15 eV at +4, +0.10 eV at +3, +0.06 eV at +2, +0.01 eV at +1, 0.00 eV at 0, 0.00 eV at −1 and +0.07 eV at −2. HSE06 wasn't run in that cell, and its energies at those charges are given the same changes. Any other charge takes the change of the nearest one that was repeated.", "As the Fermi level rises through the gap, the defect's charge seems to go from +4 to +2, then 0, then −2. (+4/+2) isn't settled, and came out 0.06 eV above the valence-band top and 6.07 eV below the conduction-band bottom. It takes more than one electron at once, but there the charge +3 lies 0.04 eV higher, so near that a negative U isn't shown. (+2/0) lies 1.04 eV above the valence-band top and 5.09 eV below the conduction-band bottom. It takes more than one electron at once (negative U), and there the charge +1 lies 0.14 eV higher. (0/−2) lies 2.57 eV above the valence-band top and 3.56 eV below the conduction-band bottom. It takes more than one electron at once (negative U), and there the charge −1 lies 0.18 eV higher.", "Counting from the valence-band top, the study from r²SCAN's energies, in the same gap, has (+3/+2) at 0.03 eV; (+2/0) at 1.16 eV; (0/−2) at 2.65 eV. Not all of that study's levels are settled.", "At a charge of −2, it has 2 Si at 1.73 Å, and one N atom has moved 0.7 Å away from it. At a charge of 0, it has 1 N at 1.46 Å. At a charge of +2, with two unpaired electrons and 72% of the atoms' spin on one N, it has 3 Si at 1.78 to 1.81 Å, and one N atom has moved 2.8 Å away from it, and two N have formed a bond of 1.38 Å. At a charge of +4, it has 3 Si at 1.77 to 1.83 Å, and one N atom has moved 3.0 Å away from it, and two N have formed a bond of 1.09 Å.", "The defect's own relaxation in HSE06 gained 0.07 eV at +4, 0.06 eV at +3, 0.02 eV at +2, 0.05 eV at +1, 0.01 eV at 0, 0.02 eV at −1 and 0.01 eV at −2.", "The following capture's numbers are only for information, and aren't settled, since one of its two states isn't counted as stable. At a charge of 0 the defect can capture an electron from the conduction-band bottom, which frees 3.39 eV. Its luminescence isn't settled, since with the atoms held the charge of −1 didn't stay on the defect, so these numbers are only for information. The atoms then rearrange, by 7.2 amu^½ Å in mass-weighted distance, and give 3.74 eV to phonons, which is more than that, so it gives off no light. Of that relaxation, 0.11 eV is the correction for the cell's size, mostly for the ions' polarisation beyond it. The motion and its forces are only those within the cell. An atom moves by 1.5 Å or more, even to the nearest copy of the final structure. Any error in HSE06's gap passes into these energies. So this capture's relaxation probably includes a step from one well to another, which one pair of parabolas doesn't describe, and no phonon energy, Huang–Rhys factor, barrier or width is given. This capture is at the level (0/−1), 2.75 eV above the valence-band top and 3.39 eV below the conduction-band bottom. That isn't among the levels above, since the state at a charge of −1 misses being stable by 0.18 eV where it comes nearest. In that state, with one unpaired electron and 87% of the atoms' spin on one O and one N, it has 1 Si at 1.71 Å and 1 N at 2.07 Å.", "That near the valence-band top, and at so high a charge, (+4/+2) may not lie in the gap at all, given the error of the correction for the cell's size. The study stops at a charge of +4, though the defect may have more electrons to lose. So a level may be missing where the Fermi level is low.", "HSE06 often makes so wide a gap too narrow, by a few tenths of an eV or, in the widest, by over 2 eV, so levels may lie further from one edge or both than is given, and one just inside the true gap may be missed.", "The search can miss holes that are trapped on separate anions, and the hybrid was given a further start for them only where its notes say so, on one choice of atoms. So a state with several holes may lie lower than any here, by some tenths of an eV or more, which would move or add levels on the valence band's side.", "At a charge of +4 and +2 it has in effect taken one N's site in the first supercell, so the atom without a site is the host's."], "on DD-RSH-CAM": ["Our DFT code then relaxed the perfect cell and nine of the defect's structures in DD-RSH-CAM, on the same lattice. The perfect cell's atoms moved by up to 0.02 Å, which gained 0.04 eV, and the defect's structures were given the same moves beforehand. The valence-band top and the gap of 7.26 eV are DD-RSH-CAM's by our DFT code for the crystal's own cell, whose atoms were relaxed likewise, but on a k-mesh and with its symmetry kept. That widened the gap by 0.02 eV. DD-RSH-CAM's share of exact exchange falls from 100% at short range to 25% at long range, which is the inverse of the crystal's electronic permittivity, and is half way between at 0.3 Å.", "The study in r²SCAN has these doubts. At a charge of +3, but for the move of the valence-band top to HSE06's, holes are bound hardly more deeply than in the perfect crystal, if at all, and may lie on the host. So that charge isn't counted. Whether a charge more positive than +2 is stable isn't known, since that turns on an energy that this method can't give. The hybrid started only from what was supplied, and from that study's structures and what those became in the other hybrid, so a level beside a charge of +3 isn't settled here either.", "At each structure's end our DFT code searched for a lower electronic state, with the net spin free. The atoms were held in that search, so it can miss a state that is lower only once they have moved. For the states that count it found none more than 0.03 eV lower.", "At a charge of −1 the defect was also relaxed from the structure and spin that it has in HSE06, which gave no clearly lower state that it holds tightly. Last, this hybrid relaxed the defect straight from each supplied structure. At +4, +3 and +2 that gave the state that counts, whose gain on relaxing is from there.", "With r²SCAN, VASP also relaxed the states that are stable or nearly so in a larger supercell, of 168 atoms whose images lie 13.4 Å apart, and corrected them likewise. That changed their energies by +0.15 eV at +4, +0.10 eV at +3, +0.06 eV at +2, +0.01 eV at +1, 0.00 eV at 0, 0.00 eV at −1 and +0.07 eV at −2. DD-RSH-CAM wasn't run in that cell, and its energies at those charges are given the same changes. Any other charge takes the change of the nearest one that was repeated.", "As the Fermi level rises through the gap, the defect's charge seems to go from +4 to +2, then 0, then −2. (+4/+2) isn't settled, and came out 0.63 eV above the valence-band top and 6.63 eV below the conduction-band bottom. It takes more than one electron at once, but there the charge +3 lies 0.08 eV higher, so near that a negative U isn't shown. (+2/0) lies 1.84 eV above the valence-band top and 5.42 eV below the conduction-band bottom. It takes more than one electron at once (negative U), and there the charge +1 lies 0.12 eV higher. (0/−2) lies 3.27 eV above the valence-band top and 3.99 eV below the conduction-band bottom. It takes more than one electron at once, but there the charge −1 lies 0.05 eV higher, so near that a negative U isn't shown.", "Counting from the valence-band top, the study from r²SCAN's energies, in HSE06's gap of 6.1 eV, has (+3/+2) at 0.03 eV; (+2/0) at 1.16 eV; (0/−2) at 2.65 eV. That puts (+3/+2) 6.10 eV, (+2/0) 4.98 eV and (0/−2) 3.48 eV below HSE06's conduction-band bottom. Not all of that study's levels are settled.", "At a charge of −2, it has 2 Si at 1.70 Å, and one N atom has moved 0.7 Å away from it. At a charge of 0, it has 1 N at 1.44 Å. At a charge of +2, with two unpaired electrons and 74% of the atoms' spin on one N, it has 3 Si at 1.77 to 1.80 Å, and one N atom has moved 2.8 Å away from it, and two N have formed a bond of 1.37 Å. At a charge of +4, it has 3 Si at 1.76 to 1.83 Å, and one N atom has moved 3.0 Å away from it, and two N have formed a bond of 1.08 Å.", "The defect's own relaxation in DD-RSH-CAM gained 0.23 eV at +4, 0.16 eV at +3, 0.06 eV at +2, 0.09 eV at +1, 0.05 eV at 0, 0.08 eV at −1 and 0.03 eV at −2.", "The following capture's numbers are only for information, and aren't settled, since one of its two states isn't counted as stable. At a charge of 0 the defect can capture an electron from the conduction-band bottom, which frees 3.94 eV. Its luminescence isn't settled, since with the atoms held the charge of −1 didn't stay on the defect, so these numbers are only for information. The atoms then rearrange, by 6.8 amu^½ Å in mass-weighted distance, and give 3.98 eV to phonons, which is more than that, so it gives off no light. Of that relaxation, 0.10 eV is the correction for the cell's size, mostly for the ions' polarisation beyond it. The motion and its forces are only those within the cell. An atom moves by 1.5 Å or more, even to the nearest copy of the final structure. Any error in DD-RSH-CAM's gap passes into these energies. So this capture's relaxation probably includes a step from one well to another, which one pair of parabolas doesn't describe, and no phonon energy, Huang–Rhys factor, barrier or width is given. This capture is at the level (0/−1), 3.32 eV above the valence-band top and 3.94 eV below the conduction-band bottom. That isn't among the levels above, since the state at a charge of −1 misses being stable by 0.05 eV where it comes nearest. In that state, with one unpaired electron and 71% of the atoms' spin on one O, it has 1 Si at 1.70 Å.", "The study stops at a charge of +4, though the defect may have more electrons to lose. So a level may be missing where the Fermi level is low.", "The search can miss holes that are trapped on separate anions, and the hybrid was given a further start for them only where its notes say so, on one choice of atoms. So a state with several holes may lie lower than any here, by some tenths of an eV or more, which would move or add levels on the valence band's side.", "At a charge of +4 and +2 it has in effect taken one N's site in the first supercell, so the atom without a site is the host's."]}, "run_times": ["HSE06 single point, with a search for lower states, in our DFT code (84 atoms): 14 s on one H200.", "HSE06 relaxation, with a search for lower states, in our DFT code (84 atoms): 14 s on one H200.", "HSE06 band edges of the host in our DFT code, 2 runs (28 atoms): 23 to 26 s each on 16 vCPUs (AMD EPYC).", "HSE06 relaxation of the host's own cell in our DFT code (28 atoms): 45 s on 8 vCPUs (AMD EPYC).", "HSE06 relaxation, with a search for lower states, in our DFT code, 6 runs (85 atoms): 378 to 1,814 s each on 8 vCPUs (AMD EPYC, Intel Xeon).", "DD-RSH-CAM single point, with a search for lower states, in our DFT code (84 atoms): 25 s on one H200.", "DD-RSH-CAM relaxation, with a search for lower states, in our DFT code (84 atoms): 15 s on one H200.", "DD-RSH-CAM band edges of the host in our DFT code, 2 runs (28 atoms): 32 to 42 s each on 16 vCPUs (AMD EPYC).", "DD-RSH-CAM relaxation of the host's own cell in our DFT code (28 atoms): 90 s on 8 vCPUs (AMD EPYC).", "DD-RSH-CAM relaxation, with a search for lower states, in our DFT code, 7 runs (85 atoms): 665 to 4,895 s each on 8 vCPUs (Intel Xeon).", "HSE06 relaxation, with a search for lower states, in our DFT code, 3 runs (85 atoms): 15 to 19 s each on one H100.", "HSE06 single point, with a search for lower states, in our DFT code (85 atoms): 359 s on 8 vCPUs (AMD EPYC).", "DD-RSH-CAM relaxation, with a search for lower states, in our DFT code, 3 runs (85 atoms): 22 to 29 s each on one H100.", "DD-RSH-CAM single point, with a search for lower states, in our DFT code (85 atoms): 638 s on 8 vCPUs (Intel Xeon).", "HSE06 single point of a reference in our DFT code (2 atoms): 10 s on 8 vCPUs (AMD EPYC).", "r²SCAN single point, with a search for lower states, in our DFT code, 5 runs (84 to 85 atoms): 45 to 100 s each on 8 vCPUs (AMD EPYC, AMD EPYC 9755, Intel Xeon).", "r²SCAN single point of a reference in our DFT code (2 atoms): 9 s on 8 vCPUs (AMD EPYC).", "G₀W₀ of the host in our DFT code (28 atoms): 77 s on 16 vCPUs (Intel Xeon).", "G₀W₀ of a doped supercell in our DFT code, 2 runs (85 atoms): 111 to 240 s each on 16 vCPUs (Intel Xeon)."]}